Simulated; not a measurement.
{"formula": "Ti2Mn2Fe2GaAl", "space_group": "P-4m2", "property": "relaxed structure and formation energy", "method": {"name": "r²SCAN", "program": "dft", "known_error": "On magnetic metals in our tests, it missed measured formation enthalpies by 0.08 eV per atom and volumes by 2% on average. Its competing phases and elements may have used any of our builds. Put on one zero, their energies agreed within 0.13 meV per atom in nine of ten, but about one magnetic run in fifty ended in another state."}, "notes": ["A learned potential took the relaxation's first steps, and DFT finished it. No distortion of lower symmetry was looked for, except any that an order of spins or orbitals brings, so the crystal may be unstable against one.", "The hull is built from a list of measured and predicted phases of these elements, in the same method. Most of those were relaxed by a learned potential and then loosely by DFT, which in a few left the potential's cell as it was.", "In our tests the cohesive energies of 22 transition metals missed by 0.4 eV per atom on average, and a compound carries its elements' errors in proportion.", "The states at the Fermi level are averaged over about 0.1 eV.", "A label such as Ti1 counts that element's sites, in the structure's order.", "Our list of phases has no other structure of this formula, so none was compared.", "r²SCAN puts the magnetic metals Cr, Fe and Co too low in energy beside many of their compounds, so one that has been made can seem unstable, most of all where that element is among its competing phases. In our tests, the formation energies of CoSb, Co₂P, Zr₂Co, HfCo₂, FeGe, FeSi and Cr₃Si lay about 0.1 to 0.2 eV per atom above measured ones, but those of Pt's alloys with Cr or Fe (CrPt₃, FePt, FePt₃ and Fe₃Pt) lay about as far below.", "r²SCAN can give a metal moments that are too large, or that the real one lacks, and can choose the wrong order."], "values": {"formation_energy_eV_per_atom": -0.289, "energy_above_hull_meV_per_atom": 27, "cohesive_energy_eV_per_atom": 4.24, "band_gap_eV": 0.0, "states_at_fermi_level_per_eV_per_atom": 0.48, "unenhanced_sommerfeld_coefficient_mJ_per_K2_per_mol_of_atoms": 1.14, "density_g_per_cm3": 6.27, "volume_Å3_per_atom": 13.7, "magnetic_order": "ferrimagnetic", "kind_of_order_is_decided_in_this_method": true, "net_moment_μB_per_formula_unit": 8.31, "dimensions_of_bonding": 3, "is_polar": false, "nearest_neighbours_Å": {"Fe–Al": 2.61, "Mn–Ga": 2.61, "Ti–Fe": 2.61, "Ti–Mn": 2.61}, "neighbours": {"Ti1": "4 Mn at 2.61 Å, 4 Fe at 2.61 Å, 4 Ga at 3.01 Å and 2 Al at 3.02 Å", "Ti2": "4 Fe at 2.61 Å, 4 Mn at 2.61 Å, 4 Al at 3.01 Å and 2 Ga at 3.02 Å", "Mn": "4 Ti at 2.61 Å, 2 Ga at 2.61 Å, 2 Al at 2.61 Å and 6 Fe (4 at 3.01, 1 at 3.02 and 1 at 3.03 Å)", "Fe": "4 Ti at 2.61 Å, 2 Al at 2.61 Å, 2 Ga at 2.61 Å and 6 Mn (4 at 3.01, 1 at 3.02 and 1 at 3.03 Å)", "Ga": "4 Mn at 2.61 Å, 4 Fe at 2.61 Å and 6 Ti (4 at 3.01 and 2 at 3.02 Å)", "Al": "4 Fe at 2.61 Å, 4 Mn at 2.61 Å and 6 Ti (4 at 3.01 and 2 at 3.02 Å)"}, "lowest_mixture_of_other_formulas": [{"formula": "Ti2Fe3Ga", "space_group": "P6_3/mmc", "share_of_atoms": 0.5, "formation_energy_eV_per_atom": -0.316, "structure_is_by_analogy": true}, {"formula": "Ti3Mn8Al5", "space_group": "I4/mmm", "share_of_atoms": 0.296, "formation_energy_eV_per_atom": -0.321, "structure_is_from": "our own calculations"}, {"formula": "Mn3Ga", "space_group": "I4/mmm", "share_of_atoms": 0.083, "formation_energy_eV_per_atom": -0.172, "structure_is_from": "the Materials Project"}, {"formula": "MnAl", "space_group": "P4/mmm", "share_of_atoms": 0.065, "formation_energy_eV_per_atom": -0.324, "structure_is_from": "the Materials Project"}, {"formula": "Ti4MnGa3", "space_group": "I4/mcm", "share_of_atoms": 0.056, "formation_energy_eV_per_atom": -0.485, "structure_is_from": "our own calculations"}], "energy_above_that_mixture_meV_per_atom": 27}, "structure": {"cell": {"a": 4.258, "c": 6.047}, "sites": [["Ti", "1a", 0, 0, 0], ["Ti", "1c", 0.5, 0.5, 0.5], ["Mn", "2g", 0, 0.5, 0.25], ["Fe", "2g", 0, 0.5, 0.7492], ["Ga", "1b", 0.5, 0.5, 0], ["Al", "1d", 0, 0, 0.5]], "relaxed_in": "r²SCAN", "before_relaxation": {"source": "a calculated one from the Open Quantum Materials Database", "space_group": "P-4m2", "cell": {"a": 4.15, "c": 5.868}, "sites": [["Ti", "1a", 0, 0, 0], ["Ti", "1c", 0.5, 0.5, 0.5], ["Mn", "2g", 0, 0.5, 0.2504], ["Fe", "2g", 0, 0.5, 0.749], ["Ga", "1b", 0.5, 0.5, 0], ["Al", "1d", 0, 0, 0.5]]}}, "notes_on_the_results": {"notes": ["The formation energy is relative to ω-Ti (lower in r²SCAN than its usual form), antiferromagnetic δ-Mn (lower in r²SCAN than its usual form), ferromagnetic bcc Fe, α-Ga and fcc Al."]}, "run_times": {"relaxation_and_ground_state": ["The learned potential PET-OMat, first guess at the structure, which DFT may not use (8 atoms): 8 s on 4 vCPUs (AMD EPYC).", "r²SCAN single point, 3 runs (8 atoms, spin-polarised): from 37 s (96 k-points) to 62 s (256 k-points, light settings) on 4 vCPUs (Intel Xeon), summing to 2.5 min.", "r²SCAN relaxation, 4 runs (spin-polarised): from 14 s (8 atoms, 392 k-points, 7 steps) to 35 s (16 atoms, 243 k-points, 6 steps) on 16 vCPUs (AMD EPYC), summing to 1.7 min.", "r²SCAN single point, 17 runs (spin-polarised): from 19 s (8 atoms, 256 k-points, light settings) to 2.1 min (16 atoms, 128 k-points, light settings) on 4 vCPUs (Intel Xeon), summing to 12 min.", "r²SCAN single point, 3 runs (spin-polarised): from 19 s (8 atoms, 810 k-points) to 27 s (16 atoms, 392 k-points) on 16 vCPUs (AMD EPYC), summing to 70 s.", "r²SCAN single point with band energies (8 atoms, 768 k-points, bands at 193 k-points, spin-polarised): 17 s on 16 vCPUs (AMD EPYC).", "Together these used 1.8 vCPU-hours."]}}